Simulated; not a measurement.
{"formula": "Rb2LiLuBr6", "space_group": "Fm-3m", "property": "relaxed structure and formation energy", "method": {"name": "r²SCAN+rVV10", "program": "dft"}, "notes": ["A learned potential took the relaxation's first steps, and DFT finished it. No distortion of lower symmetry was looked for, except any that an order of spins or orbitals brings, so the crystal may be unstable against one.", "The hull is built from a list of measured and predicted phases of these elements, in the same method. Most of those were relaxed by a learned potential and then loosely by DFT, which in a few left the potential's cell as it was.", "The formation energy is relative to bcc Rb, bcc Li, hcp Lu (ferromagnetic in r²SCAN+rVV10, unlike the real metal; the moments lower that metal by about 25 meV per Lu atom) and solid Br₂.", "Our list of phases has no other structure of this formula, so none was compared.", "The gap of a halide in r²SCAN+rVV10 is typically 25 to 35% too narrow, by our tests."], "values": {"formation_energy_eV_per_atom": -2.009, "energy_above_hull_meV_per_atom": 0, "cohesive_energy_eV_per_atom": 3.69, "band_gap_eV": 4.86, "gap_is_direct": true, "least_direct_gap_eV": 4.86, "density_g_per_cm3": 4.43, "volume_Å3_per_atom": 31.2, "magnetic_order": "none", "dimensions_of_bonding": 3, "is_polar": false, "nearest_neighbours_Å": {"Li–Br": 2.67, "Lu–Br": 2.71, "Rb–Br": 3.81}, "neighbours": {"Rb": "12 Br at 3.81 Å [RbBr₁₂ cuboctahedron]", "Li": "6 Br at 2.67 Å [LiBr₆ octahedron]", "Lu": "6 Br at 2.71 Å [LuBr₆ octahedron]", "Br": "1 Li at 2.67 Å, 1 Lu at 2.71 Å and 4 Rb at 3.81 Å"}, "lowest_mixture_of_other_formulas": [{"formula": "Rb3LuBr6", "space_group": "P2_1/c", "share_of_atoms": 0.667, "formation_energy_eV_per_atom": -2.076, "structure_is_by_analogy": true}, {"formula": "LiBr", "space_group": "Fm-3m", "share_of_atoms": 0.2, "formation_energy_eV_per_atom": -1.736, "structure_is_from": "the Materials Project"}, {"formula": "LuBr3", "space_group": "C2/m", "share_of_atoms": 0.133, "formation_energy_eV_per_atom": -2.062, "structure_is_by_analogy": true}], "energy_above_that_mixture_meV_per_atom": -3}, "structure": {"cell": {"a": 10.766}, "sites": [["Rb", "8c", 0.25, 0.25, 0.25], ["Li", "4a", 0, 0, 0], ["Lu", "4b", 0.5, 0.5, 0.5], ["Br", "24e", 0.2483, 0, 0]], "relaxed_in": "r²SCAN+rVV10", "before_relaxation": {"source": "a calculated one from the Alexandria database", "space_group": "Fm-3m", "cell": {"a": 10.996}, "sites": [["Rb", "8c", 0.25, 0.25, 0.25], ["Li", "4a", 0, 0, 0], ["Lu", "4b", 0.5, 0.5, 0.5], ["Br", "24e", 0.2509, 0, 0]]}}, "notes_on_the_results": {"notes": ["Through its 6 Br, Li shares corners with 6 Lu. Through its 6 Br, Lu shares corners with 6 Li. That count leaves out Rb.", "The relaxed crystal is itself among the listed phases, one built by analogy with a form of Rb₂LiDyBr₆.", "No moments survive from a start with parallel spins.", "The band gap is direct, at Γ."], "on_the_method": {"known_error": "On compounds with a large volume per atom in our tests, it missed measured formation enthalpies by 0.06 eV per atom and volumes by 1.7% on average. Its competing phases and elements may have used any of our builds. Put on one zero, their energies agreed within 0.13 meV per atom in nine of ten, but about one magnetic run in fifty ended in another state."}}, "run_times": {"relaxation_and_ground_state": ["The learned potential PET-MAD, first guess at the structure, which DFT may not use (10 atoms): 10 s on 4 vCPUs (AMD EPYC).", "r²SCAN+rVV10 single point, 2 runs (10 atoms): 5 s (3×3×3 k-mesh, spin-polarised) and 6 s (5×5×5 k-mesh) on 4 vCPUs (AMD EPYC).", "r²SCAN+rVV10 relaxation (10 atoms, 3×3×3 k-mesh, 5 steps): 6 s on 4 vCPUs (AMD EPYC).", "r²SCAN+rVV10 single point with band energies, 2 runs (10 atoms, 3×3×3 k-mesh): 7 s (bands at 20 k-points) and 13 s (bands at 2 k-points) on 4 vCPUs (AMD EPYC).", "Together these used 3.1 vCPU-minutes."]}}